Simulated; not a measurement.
{"formula": "CeRh2Ge2", "space_group": "I4/mmm", "property": "surface energy and work function", "of": {"face": "(1 0 1)", "termination": "Ge, with Rh at 0.48 Å beneath it as cut"}, "method": {"name": "r²SCAN on a slab", "program": "dft", "known_error": "In our r²SCAN tests on four faces of Fe and Ni, work functions were 0.25 to 1.0 eV too low, and Fe's mean surface energy matched measurement; other magnets' are untested."}, "notes": ["The slab was started in the crystal's magnetic order, and no other was tried at the face.", "Its f electrons can settle in other orbitals than the crystal's, which isn't checked directly. In our tests that moved a metal's surface energy by about 0.1 J/m², and made an oxide's far too high.", "The surface stress is rough: in our test on one face of a metal, it went from 0.8 to 1.9 N/m with the mesh and the thickness.", "The moments are sizes, for each element's outermost atoms, however deep those lie. Each is within a sphere whose radius is about 0.4 of its atom's shortest bond, so a change in that bond at the face changes the value by that alone.", "The slab is bare and stoichiometric. A learned potential (PET-OMat) chose its cut and starting positions, from which r²SCAN relaxed it. A reconstruction may have been missed, and no other thickness was tried.", "The remaining notes are on the crystal's structure and ground state.", "r²SCAN leaves the 4f electron of trivalent Ce at the Fermi level, which can make an insulator a metal. A partly filled 4f shell has several states in r²SCAN, and a calculation can end in one that is up to 0.1 eV per atom above the lowest.", "r²SCAN can give a metal moments that are too large, or that the real one lacks, and can choose the wrong order."], "caution": "Some of these results are doubtful; see the notes after them.", "values": {"surface_energy_J_per_m2": 1.5, "work_function_eV": 4.63, "tensile_surface_stress_averaged_over_directions_N_per_m": 1.7, "outer_atoms_move_out_from_slab_middle_A": {"Ge": 0.06}, "moment_within_spheres_of_topmost_atoms_μB": {"Ce": 1.05}, "their_moment_within_spheres_in_the_crystal_μB": {"Ce": 0.88}}, "structure": {"cell": {"a": 4.169, "c": 10.473}, "sites": [["Ce", "2a", 0, 0, 0], ["Rh", "4d", 0, 0.5, 0.25], ["Ge", "4e", 0, 0, 0.3745]], "relaxed_in": "r²SCAN", "starting_structure": "a calculated one from the Materials Project", "slab": {"atoms": 15, "thickness_A": 11.6, "surface_cell": {"a": 4.17, "b": 6.01, "gamma": 110.3}}}, "ground_state": {"method": "r²SCAN", "program": "dft", "energy_above_hull_meV_per_atom": 0, "magnetic_order": "ferromagnetic", "kind_of_order_is_decided_in_this_method": false}, "notes_on_the_results": {"notes": ["Those differ slightly, which adds to the error of any difference between the runs, and can by itself fail a check.", "The cut breaks 17.0 Ce–Ge (3.23 Å), 8.5 Ce–Rh (3.35 Å), 8.5 Rh–Ge (2.46 Å), 8.5 Rh–Rh (2.95 Å) and 4.3 Ge–Ge (2.63 Å) bonds per nm², for the two new faces together.", "Another cut of this face, which the learned potential puts about as low or lower, wasn't calculated to the end or failed a check.", "The remaining notes are on the crystal's structure and ground state.", "Learned potentials relaxed some other structures of this formula and put them higher, and DFT didn't calculate them, so one may still be lower.", "The magnetic order is undecided, since the runs disagree on how the lowest states rank.", "The magnetic order is in doubt, since the runs that ranked the orders may have filled the orbitals differently."]}, "run_times": {"this_property": ["The learned potential PET-OMat, first guess at the structure, which DFT may not use (5 atoms): 8 s on 4 vCPUs (AMD EPYC).", "The learned potential PET-OMat, screening and relaxations of candidate slabs, 3 runs (at most 96 atoms): from 34 s (1 face) to 3.0 min (13 faces) on 16 vCPUs, summing to 4.2 min.", "r²SCAN relaxation in a fixed cell, 3 runs (spin-polarised, cell with vacuum): from 87 s (10 atoms, 81 k-points, 4 steps) to 33 min (30 atoms, 36 k-points, 10 steps) on 16 vCPUs (AMD EPYC), summing to 39 min.", "r²SCAN relaxation in a fixed cell (15 atoms, 81 k-points, spin-polarised, cell with vacuum, 4 steps): 11 min on 32 vCPUs (AMD EPYC).", "r²SCAN single point (10 atoms, 169 k-points, spin-polarised, cell with vacuum): 7.6 min on 4 vCPUs (AMD EPYC).", "r²SCAN single point, 2 runs (spin-polarised, cell with vacuum): 3.9 min (20 atoms, 100 k-points) and 23 min (30 atoms, 65 k-points) on 16 vCPUs (AMD EPYC).", "r²SCAN single point (15 atoms, 169 k-points, spin-polarised, cell with vacuum): 13 min on 32 vCPUs (AMD EPYC).", "r²SCAN single point (5 atoms, 13×13×13 k-mesh, spin-polarised): 31 s on 4 vCPUs (AMD EPYC).", "r²SCAN single point, 5 runs (spin-polarised): from 39 s (5 atoms, 2,873 k-points) to 90 s (20 atoms, 91 k-points, cell with vacuum) on 16 vCPUs (AMD EPYC), summing to 5.0 min.", "r²SCAN relaxation in a fixed cell, with its SCF unconverged (15 atoms, 81 k-points, spin-polarised, cell with vacuum): 5.0 min on 16 vCPUs (AMD EPYC).", "r²SCAN single point, with its SCF unconverged (15 atoms, 169 k-points, spin-polarised, cell with vacuum): 7.1 min on 16 vCPUs (AMD EPYC).", "r²SCAN relaxation in a fixed cell (20 atoms, 45 k-points, spin-polarised, cell with vacuum, 8 steps): 1.8 min on 16 vCPUs (AMD EPYC).", "Together these used 37 vCPU-hours.", "These runs were for 5 cuts of its faces together."]}}